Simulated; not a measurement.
{"defect": "a regular Si atom, as a place where a carrier may trap itself", "place": "2.0 Å into the amorphous SiO₂ from interface 4, the lower (001) face of Si under SiO₂", "stack": "La-doped HfO₂/SiO₂ on Si(001)", "series": ["regular sites of one stack as traps, in a stack of La-doped HfO₂/SiO₂ on Si(001)"], "model": "The clean cell has 287 atoms and is 10.9 × 10.9 Å in the plane. It repeats 16 Å of Si, 6 Å of amorphous SiO₂, 11 Å of amorphous HfO₂ and 6 Å of amorphous SiO₂, with no vacuum. The cell is a periodic stack of 16 Å of Si(001), at its own r²SCAN lattice in the plane, and 11 Å of amorphous HfO₂, of about 9.0 g/cm³, with 6 Å of amorphous SiO₂ between them on each side. Two La atoms (1.7×10¹⁴ cm⁻²) lie at each interface of the SiO₂ with the HfO₂, as a dipole layer. The channel's two faces have 24 Si–O and 4 Si–H bonds, and 2 Si–Si between their own atoms. The film has just enough oxygen to close every shell. The learned potentials NEP89 and PET-MAD melted the film and cooled it over about 160 ps, with restraints that kept the faces' chosen bonds, the layers and a small dipole, and kept it from crystallising. It was chosen from several such quenches for a clean gap and a weak field in the channel, in r²SCAN. r²SCAN made and undid 24 defects in it, to let it settle, and relaxed its atoms and its period. A real interface has many local structures, and this is only one model.", "method": "Plane-wave PAW DFT in our DFT code, with waves that fade out about a cutoff of 510 eV and end at 561, the one k-point (¼, ¼, ¼) and 0.01 eV of Gaussian smearing. The meta-GGA r²SCAN and the screened hybrid HSE06 each relaxed all the atoms, at a fixed lattice. The learned potential PET-MAD, which knows no charge, relaxed 38 starts near this site and proposed 8 forms. Rough neutral single points, and then the relaxed states' orbitals, suggested which charges could be stable with the Fermi level between about -1.6 and 2.7 eV on HSE06's scale below. No charge past ±4 was tried, nor past ±2 in a cell that differs from the clean one only by an O atom or an added H. r²SCAN relaxed the likeliest forms, and some that were built by rule, with the charge 0 or −1. In each charge that it held, it also relaxed any new form among the lowest two that another learned potential found from those forms and 32 or more distortions. That search had two rounds, whose starts and forms are counted together, repeats included. The second had more and other distortions, and handed up to twice as many forms to r²SCAN. HSE06 relaxed the lowest of them and further starts, with the charge 0 or −1. Each charge's lowest state was then solved again, in every functional, with a free spin and a search for lower electronic states. A charge counts only if it stays at the defect. Its periodic images are removed by this study's own solution of Komsa and Pasquarello's model, with a Gaussian charge and a fitted dipole between layers of calculated permittivity, lined up at the far atoms. As a check, HSE06 relaxed each state again in a cell of twice the area, without that search. A layer's band edges are calculated apart, in the same functional on a k-mesh, and lined up by the potential at its inner atoms. They are the bulk material's, and lack a thin layer's confinement, though a monolayer's are those of the lone sheet. A crystal's have r²SCAN's shift from spin–orbit coupling, which nothing else has, and a glass's lie in the tails of its bands. No energy has vibrations or temperature.", "known_errors": "Against 10 measured levels of dangling bonds at Si and SiC under SiO₂, HSE06 was 0.58 eV off on average (28% of the gap). That failed our check, as it did no better between like cases than predicting no change. On Si its +1/0 levels were on average 0.31 eV too low (28%), and its 0/−1 levels 0.13 eV too high (12%). On SiC those of a C adatom over a second-layer C, which may not be the measured centre, were 2.01 eV too high (62%). Against 46 measured levels of main-group defects in bulk crystals, placed in the middle of such stacks' channels, HSE06 gave a value for 43, and was 0.13 eV off on average (7% of the gap). That missed our marks, but beat predicting no change between like cases. Against 24 measured levels of transition metals placed likewise, HSE06 was 0.18 eV off on average (13% of the gap). That passed our check. Against 9 measured levels in insulators, which are less surely assigned, HSE06 gave a value for 7, and was 0.54 eV off on average (8% of the insulator's calculated gap), mostly too low. That missed our marks, but beat predicting no change between like cases. Against 36 measured valence offsets at insulators, HSE06 was 0.73 eV off on average (36% of their size), mostly too low. That missed our marks, but beat predicting no change between like cases. HSE06's isotropic hyperfine couplings were a median of 22% from 9 measured ones. That missed our marks, but beat predicting no change between like cases. A 4×4 k-mesh moved r²SCAN's formation energies of seven defects by up to 0.03 eV (about 1%) in a stack on Si that is 12 Å wide, and a Si vacancy's by 0.18 eV (about 5%) in one of 11 Å. The search for forms had one round unless the method says two, and it can miss a lower one, above all in a glass. After one round, a harder search put some charge over 0.1 eV lower in r²SCAN in 18 of 70 random defects, by 0.55 eV on average (19% of those formation energies) and up to 1.3. After two, a third round did so in 8 of 50 others, by 0.47 eV on average (23% of those formation energies) and up to 1.0. A state with fewer than two unpaired electrons had our DFT code's light search for lower electronic states, and its standard one lowered none of 180 such states. In 139 defects, VASP's r²SCAN levels on the same structures differed by 0.02 eV on average (0.8% of the first layer's HSE06 gap).", "notes": ["The clean stack has this site as it stands, so the formation energies are only those of charging or reshaping it.", "None of the other charges that were tried gave HSE06 a deep level in that range. This cell can't show a shallow level.", "The defect may have further levels in its own layer's wider gap, since a charge whose orbital lies in the bands of Si can't be kept on it here."], "conventions": "Edges, levels and orbitals count from each functional's own valence edge of Si, where that layer comes nearest to the defect. A formation energy has the Fermi level there. Atoms keep their numbers in the clean stack. The near atoms' places count from the defect's centre, with z across the layers. Each is at its periodic image nearest that, so a bond may cross the cell's edge. An IAO charge is an atom's charge in our DFT code's intrinsic atomic orbitals.", "the_site_in_the_clean_stack_in_HSE06": {"atoms": [{"atom": "Si223", "bonds_angstrom": ["O 1.619", "O 1.626", "O 1.644", "O 1.645"], "bond_angles_degrees": [102.1, 104.8, 107.1, 110.6, 113.1, 119.1], "iao_charge": 1.82}]}, "band_edges_eV": {"HSE06": {"Si": {"valence": 0.0, "conduction": 1.13}, "amorphous HfO₂": {"valence": -2.75, "conduction": 2.8}, "amorphous SiO₂": {"valence": -3.7, "conduction": 3.77}}, "HISS": {"Si": {"valence": 0.0, "conduction": 1.41}, "amorphous HfO₂": {"valence": -3.14, "conduction": 3.21}, "amorphous SiO₂": {"valence": -4.2, "conduction": 4.34}}, "TASK": {"Si": {"valence": 0.0, "conduction": 1.0}, "amorphous HfO₂": {"valence": -2.49, "conduction": 2.83}, "amorphous SiO₂": {"valence": -3.46, "conduction": 5.03}}, "r²SCAN": {"Si": {"valence": 0.0, "conduction": 0.76}, "amorphous HfO₂": {"valence": -2.26, "conduction": 2.18}, "amorphous SiO₂": {"valence": -3.11, "conduction": 3.25}}, "G₀W₀ from HSE06, in the bulk crystal, on HSE06's scale, with no like correction to the defect's levels": {"known_error": "G₀W₀'s edges aren't shown to be better than the hybrids'. It has no vertex terms or vibrations, its gap of Si is 1.41 eV, or 26% over the 1.12 measured at room temperature, and a start from r²SCAN made seven crystals' gaps 6 to 15% narrower.", "Si": {"valence": -0.55, "conduction": 0.86}}}, "lowest held charges as the Fermi level rises through the gap of Si": {"HSE06": ["0"], "HISS": ["0"], "TASK": ["0"], "r²SCAN": ["0"]}, "charge_states": [{"charge": "0", "formation_energy_eV": {"HSE06": 0.0, "HISS": 0.0, "r²SCAN": 0.0}, "in_HSE06": {"net_spin_moment_mu_B": 0, "atoms": [{"atom": "Si223", "bonds_angstrom": {"O143": 1.619, "O118": 1.626, "O269": 1.644, "O115": 1.645}, "bond_angles_degrees": [102.1, 104.8, 107.1, 110.5, 113.2, 119.2], "iao_charge": 1.82, "iao_charge_in_the_clean_stack": 1.82}], "largest_move_of_a_host_atom_angstrom": {"within 5 Å": 0.01, "beyond": 0.01}, "included_correction_for_periodic_images_eV": 0.0, "near_atoms_angstrom": {"Si223": [0.0, 0.0, 0.0], "O143": [-0.85, -0.93, -1.01], "O118": [0.79, -0.85, 1.13], "O269": [1.18, 0.59, -0.98], "O115": [-0.99, 1.05, 0.79], "Si8": [1.47, -0.49, 2.61], "Si180": [2.69, 0.26, -1.47], "Si183": [-1.76, -0.96, -2.37], "Si5": [-1.12, 1.86, 2.25], "O210": [-2.46, 0.53, -2.45], "O168": [-0.87, 2.64, -2.35], "O145": [3.64, 0.18, -0.17], "O109": [-0.24, 3.2, 1.96], "H117": [-1.41, -3.4, 1.19], "Si14": [-0.22, 0.46, 3.9], "O264": [2.94, -1.09, -2.38], "O188": [-0.98, -1.24, -3.77]}}, "change of HSE06's formation energy in a cell of twice the area, eV": 0.0}], "charges_tried_and_not_held": {"HSE06": {"−1": "an electron lay in the stack's own empty states, wholly or in part"}, "r²SCAN": {"−1": "an electron lay in the stack's own empty states, wholly or in part"}}, "run_times": ["r²SCAN relaxation in our DFT code (287 atoms): 182 s on 16 vCPUs (AMD EPYC).", "search of the defect's forms with the learned potential PET-MAD, 2 runs (287 atoms): 157 to 229 s each on 16 vCPUs (Intel Xeon).", "r²SCAN single point with a search for lower states in our DFT code (287 atoms): 214 s on 32 vCPUs (AMD EPYC).", "r²SCAN rough single points on the proposed forms in our DFT code (287 atoms): 331 s on 16 vCPUs (Intel Xeon).", "r²SCAN relaxation in our DFT code, 4 runs (287 atoms): 12 to 33 s each on one H100.", "relaxations with a learned potential, and not DFT, 2 runs (287 atoms): 11 to 12 s each on one shared H100.", "r²SCAN single point with a search for lower states in our DFT code (287 atoms): 20 s on one H100.", "HSE06 relaxation in our DFT code (287 atoms): 473 s on 32 vCPUs (AMD EPYC).", "HSE06 single point with a search for lower states in our DFT code (287 atoms): 79 s on one H200.", "HSE06 relaxation in our DFT code, 3 runs (287 to 574 atoms): 24 to 102 s each on one H100.", "HSE06 single point with a search for lower states in our DFT code (287 atoms): 73 s on one H100.", "HISS single point with a search for lower states in our DFT code (287 atoms): 92 s on one H100.", "HISS single point with a search for lower states in our DFT code (287 atoms): 97 s on one H200.", "TASK single point with a search for lower states in our DFT code (287 atoms): 21 s on one H100.", "TASK single point with a search for lower states in our DFT code (287 atoms): 197 s on 32 vCPUs (AMD EPYC).", "HSE06 relaxation in our DFT code (574 atoms): 92 s on one H200."]}